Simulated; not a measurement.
{"formula": "KSr2LaSe4", "space_group": "P2/m", "property": "effective masses", "method": {"name": "r²SCAN+rVV10 without spin–orbit coupling or phonons, as the bare bands' conductivity masses, averaged over each edge's carriers at 300 K", "program": "The DFT code and BoltzTraP2 26.3.1", "known_error": "In our tests against HSE06 with spin–orbit coupling, r²SCAN's mean masses were 8% off for the electrons of 12 semiconductors and 13% off for the holes of nine, which were mostly too light."}, "notes": ["A carrier's mass is the harmonic mean over directions.", "The distance to the next band is the least at one k-point, among the states within 0.1 eV of the edge.", "The remaining notes are on the crystal's structure and ground state.", "The gap in r²SCAN+rVV10 is typically 20 to 30% too narrow, by our tests."], "structure": {"cell": {"a": 7.594, "b": 4.429, "c": 7.675, "beta": 108.68}, "sites": [["K", "1a", 0, 0, 0], ["Sr", "1e", 0.5, 0.5, 0], ["Sr", "1g", 0.5, 0, 0.5], ["La", "1f", 0, 0.5, 0.5], ["Se", "2m", 0.2449, 0, 0.7378], ["Se", "2n", 0.2539, 0.5, 0.2684]], "relaxed_in": "r²SCAN+rVV10", "starting_structure": "a calculated one from the Alexandria database"}, "values": {"electron_mass_mₑ": 0.52, "electron_masses_by_direction_mₑ": {"along [101]": 0.36, "along b": 0.37, "along [10−1]": 3.5}, "electron_density_of_states_mass_mₑ": 0.74, "effective_density_of_conduction_states_at_300_K_per_cm3": 1.6e+19, "conduction_bottom_at": "Γ", "distance_to_the_next_conduction_band_eV": 1.22, "hole_mass_mₑ": 1.1, "hole_masses_by_direction_mₑ": {"along [10−1]": 1.9, "across that direction": 0.91}, "hole_density_of_states_mass_mₑ": 1.6, "effective_density_of_valence_states_at_300_K_per_cm3": 5.3e+19, "valence_top_at": "Γ", "distance_to_the_next_valence_band_eV": 0.0}, "ground_state": {"method": "r²SCAN+rVV10", "program": "dft", "energy_above_hull_meV_per_atom": 50, "magnetic_order": "none"}, "notes_on_the_results": {"notes": ["Two bands meet at the valence top, to within 5 meV."]}, "run_times": {"this_property": ["r²SCAN+rVV10 single point with band energies, 5 runs (8 atoms, 36 k-points): from 5 s (bands at 257 k-points) to 22 s (bands at 320 k-points) on 16 vCPUs, summing to 61 s.", "r²SCAN+rVV10 single point with band energies (8 atoms, 36 k-points, bands at 18 k-points): 12 s on 4 vCPUs (Intel Xeon).", "BoltzTraP2, band interpolation and Boltzmann transport (8 atoms, 5 bands, 593 irreducible k-points): 24 s on 4 vCPUs (AMD EPYC).", "Together these used 19 vCPU-minutes."]}}